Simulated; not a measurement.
{"formula": "Ba2Cu2UTe5", "space_group": "C2/m", "property": "band gap", "method": {"name": "HSE06, without phonons or spin–orbit coupling", "program": "dft", "known_error": "We have no test on such magnets, and in our tests on four magnetic dioxides of actinides HSE06 missed the measured gap by 0.3 eV on average."}, "notes": ["Whether the gap is direct is judged in the zone of the magnetic cell, which is twice as large as the crystal's primitive cell and folds its bands.", "Spin–orbit coupling, which is left out, splits a partly filled f shell, and may change this gap markedly.", "The remaining notes are on the crystal's structure and ground state.", "A partly filled 5f shell has several states in r²SCAN, and a calculation can end in one that is up to 0.1 eV per atom above the lowest, with another gap and another ranking of the magnetic orders.", "The ground state's moments on uranium are the spins alone, without the orbital moments that spin–orbit coupling brings. The real moments on uranium, and their order, may be quite different, or they may vanish.", "r²SCAN+rVV10 can choose the wrong magnetic order, or give one to a crystal that really has none."], "caution": "The crystal's structure or ground state is in some doubt; see the notes after the results.", "values": {"band_gap_eV": 1.01, "gap_type": "indirect", "least_direct_gap_eV": 1.17, "band_gap_with_spin_orbit_eV": null}, "structure": {"cell": {"a": 14.982, "b": 4.468, "c": 10.327, "beta": 115.81}, "sites": [["Ba", "4i", 0.1748, 0, 0.7019], ["Cu", "4i", 0.4502, 0, 0.715], ["U", "2a", 0, 0, 0], ["Te", "2d", 0, 0.5, 0.5], ["Te", "4i", 0.1488, 0, 0.3146], ["Te", "4i", 0.3788, 0, 0.0627]], "relaxed_in": "r²SCAN+rVV10", "starting_structure": "a calculated one, made by putting other elements into a structure from the Materials Project or the Crystallography Open Database and relaxing it with the learned potential PET-OMat"}, "ground_state": {"method": "r²SCAN+rVV10", "program": "dft", "energy_above_hull_meV_per_atom": 0, "band_gap_eV": 0.29, "band_gap_with_spin_orbit_eV": 0.24, "magnetic_order": "antiferromagnetic"}, "notes_on_the_results": {"notes": ["HSE06 with spin–orbit coupling isn't set up here for magnets. The change that the coupling makes in r²SCAN+rVV10 would leave a gap of 0.95 eV, but what it does to this partly filled shell there needn't hold in HSE06.", "The remaining notes are on the crystal's structure and ground state.", "The ground state's band edges weren't searched for again with spin–orbit coupling, so its gap with that may be too wide."]}, "run_times": {"this_property": ["HSE06 single point with band energies, 2 runs (20 atoms, 12 k-points, bands at 7 k-points, spin-polarised): 2.9 to 3.1 h each on 32 vCPUs (Intel Xeon).", "PBEsol+U single point, with its SCF unconverged (20 atoms, 6 k-points, spin-polarised): 3.2 min on 4 vCPUs (Intel Xeon).", "PBEsol+U single point, 2 runs (20 atoms, 6 k-points, spin-polarised): 51 s to 16 min each on 4 vCPUs (Intel Xeon).", "PBEsol+U search for the lowest filling of the orbitals (20 atoms, 6 k-points, spin-polarised, light settings): 11 min on 4 vCPUs (Intel Xeon).", "Together these used 193 vCPU-hours."]}}